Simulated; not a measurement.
{"formula": "MgZnSnF6", "space_group": "P312", "property": "effective masses", "method": {"name": "r²SCAN without spin–orbit coupling or phonons, as the bare bands' conductivity masses, averaged over each edge's carriers at 300 K", "program": "The DFT code and BoltzTraP2 26.3.1", "known_error": "In our tests against HSE06 with spin–orbit coupling, r²SCAN's mean masses were 8% off for the electrons of 12 semiconductors and 13% off for the holes of nine, which were mostly too light."}, "notes": ["A carrier's mass is the harmonic mean over directions.", "The distance to the next band is the least at one k-point, among the states within 0.1 eV of the edge.", "Spin–orbit coupling on its heavy atoms can change the masses markedly.", "Coordinates of k are in the reciprocal axes of the conventional cell.", "The remaining notes are on the crystal's structure and ground state.", "The gap of a halide in r²SCAN is typically 25 to 35% too narrow, by our tests."], "values": {"electron_mass_mₑ": 0.64, "electron_masses_by_direction_mₑ": {"in the ab plane": 0.66, "along c": 0.59}, "electron_density_of_states_mass_mₑ": 0.63, "effective_density_of_conduction_states_at_300_K_per_cm3": 1.2e+19, "conduction_bottom_at": "A", "distance_to_the_next_conduction_band_eV": 1.69, "hole_mass_mₑ": 1.3, "hole_masses_by_direction_mₑ": {"in the ab plane": 1.4, "along c": 1.1}, "hole_density_of_states_mass_mₑ": 2.0, "effective_density_of_valence_states_at_300_K_per_cm3": 6.9e+19, "valence_top_at": "near k = (0.66, −0.33, 0.2)", "distance_to_the_next_valence_band_eV": 2.11}, "structure": {"cell": {"a": 5.294, "c": 5.104}, "sites": [["Mg", "1a", 0, 0, 0], ["Zn", "1c", "1/3", "2/3", 0], ["Sn", "1f", "2/3", "1/3", 0.5], ["F", "6l", 0.0284, 0.3273, 0.2137]], "relaxed_in": "r²SCAN", "starting_structure": "a calculated one from the Alexandria database"}, "ground_state": {"method": "r²SCAN", "program": "dft", "energy_above_hull_meV_per_atom": 57, "magnetic_order": "none"}, "run_times": {"this_property": ["r²SCAN single point with band energies, 3 runs (9 atoms, 81 k-points): from 5 s (bands at 1 k-point) to 13 s (bands at 105 k-points) on 4 vCPUs (AMD EPYC), summing to 29 s.", "r²SCAN single point with band energies, 3 runs (9 atoms, 81 k-points): from 7 s (bands at 320 k-points) to 10 s (bands at 215 k-points) on 16 vCPUs (AMD EPYC), summing to 25 s.", "BoltzTraP2, band interpolation and Boltzmann transport (9 atoms, 2 bands, 345 irreducible k-points): 5 s on 4 vCPUs (AMD EPYC).", "Together these used 8.9 vCPU-minutes."]}}